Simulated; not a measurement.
{"material": "amorphous GeSiO₄ on GaN", "family": "amorphous insulators on GaN and silicon carbide", "design": {"channel": "GaN", "host": "Ge", "guest": "Si", "share": 0.5, "nitrogen": 0}, "what": "one cell of amorphous GeSiO₄", "formula": "Ge19O76Si19", "method": "Quenched from the melt with the learned potential PET-MAD, which also gave the vibrations, and relaxed with its cell in r²SCAN (our DFT code). The gap with vibrations is from one snapshot, so its difference from the gap at rest is noisy. A gap is at Γ. It passes over one filled level for every 20 anions, and up to as many empty ones that are spread over fewer than ten atoms. The optical permittivity is from r²SCAN in VASP.", "check_against_measurements": {"summary": "Barriers for holes were compared with 18 photoemission values from three groups, mostly of simple oxides on GaN. A change of insulator within one group's values was 0.63 eV off, against 1.03 eV for predicting no change, but among the metal oxides alone it was hardly better than predicting no change. Barriers for electrons failed the same check (1.6 eV off, no better than no change), and oxynitrides, the interface's own dipole and the other properties are unchecked.", "properties": {"barrier for holes": {"bar": "missed, with an error in a change of 0.63 eV, where 0.5 was allowed and predicting no change gives 1.03", "least_change_taken_as_resolved": "0.65 eV"}}, "failed": {"barrier for electrons": "an error in a change of 1.63 eV, against a bar of 0.50 and 1.60 for predicting no change"}}, "known_limit": "Against 12 measured cases on GaN and SiC, ten of this method's conduction edges were within about 0.8 eV, as often high as low. MgO's was about 3 eV too low, and that of an oxide of Al and Ti 1.5 eV too high. So a change in the barrier for electrons between insulators was no better than predicting none.", "caveats": ["By our own rule, a cell is partly crystallised if its cations' strongest Bragg peak is over half a perfect crystal's. Glassy ones have 0.15 to 0.4 of it, and some lie between.", "The hybrid's gaps of these glasses can miss those of real films by about 2 eV either way. Silica's is 9.9 eV against a measured 8.9 (Afanas'ev and Stesmans, 2000), and MgO's barriers on GaN are 2.3 eV for holes and 0.1 for electrons, against a measured 1.2 and 2.8 (Supardan and colleagues, 2019)."], "quench_ps": 14.4, "partly_crystallised": false, "density_g_cm3": 3.101, "optical_permittivity_zz": 2.429, "gap_ev": {"r2scan": 4.53, "hse06": 5.746, "dielectric_dependent_pbe0": 8.25, "dielectric_dependent_pbe0_with_vibrations": 7.984}, "cations": {"Ge": {"anions_around": 4.053, "median_bond_angstrom": 1.746}, "Si": {"anions_around": 4.053, "median_bond_angstrom": 1.62}}, "largest_force_left_ev_angstrom": 0.032, "structure_from_learned_potential": {"lattice_angstrom": [[11.936, 0.0, 0.0], [0.0, 11.936, 0.0], [0.0, 0.0, 11.936]], "sites_fractional": [["O", 0.8669, 0.8436, 0.5501], ["O", 0.543, 0.7701, 0.1821], ["O", 0.2959, 0.8115, 0.7902], ["Ge", 0.4941, 0.9857, 0.8444], ["O", 0.6674, 0.1923, 0.2492], ["Si", 0.7251, 0.8807, 0.8584], ["Si", 0.2818, 0.285, 0.9273], ["O", 0.9362, 0.6029, 0.2953], ["O", 0.8317, 0.0569, 0.1573], ["O", 0.3995, 0.0708, 0.473], ["O", 0.4461, 0.2201, 0.6499], ["O", 0.5556, 0.1181, 0.842], ["O", 0.9911, 0.2865, 0.7313], ["O", 0.9726, 0.5834, 0.7104], ["O", 0.099, 0.4901, 0.3933], ["Si", 0.9939, 0.5725, 0.4158], ["Ge", 0.5157, 0.1343, 0.5456], ["Si", 0.3508, 0.8679, 0.6798], ["O", 0.915, 0.111, 0.3464], ["Si", 0.0935, 0.3569, 0.7799], ["O", 0.0372, 0.6898, 0.47], ["Ge", 0.1274, 0.9551, 0.5934], ["Ge", 0.0396, 0.9611, 0.826], ["Ge", 0.7251, 0.3782, 0.7905], ["O", 0.404, 0.6054, 0.8068], ["O", 0.0871, 0.268, 0.4211], ["O", 0.2631, 0.904, 0.5848], ["O", 0.4848, 0.7369, 0.4106], ["Ge", 0.2913, 0.6848, 0.8612], ["O", 0.4535, 0.1388, 0.2694], ["O", 0.8924, 0.3481, 0.3279], ["O", 0.3216, 0.7144, 0.2392], ["Ge", 0.2667, 0.445, 0.5876], ["O", 0.828, 0.2672, 0.112], ["O", 0.113, 0.1006, 0.6115], ["O", 0.4003, 0.4287, 0.6618], ["Si", 0.8801, 0.7151, 0.2376], ["O", 0.926, 0.7452, 0.1131], ["Ge", 0.1539, 0.0393, 0.2041], ["O", 0.1564, 0.4137, 0.6727], ["O", 0.0221, 0.3915, 0.1138], ["Ge", 0.8944, 0.3758, 0.1817], ["O", 0.1603, 0.6332, 0.8271], ["O", 0.1762, 0.565, 0.1334], ["O", 0.5058, 0.3507, 0.2635], ["Si", 0.1632, 0.371, 0.3786], ["Si", 0.3765, 0.0528, 0.3411], ["Ge", 0.2689, 0.0296, 0.9715], ["Ge", 0.1632, 0.4189, 0.1288], ["O", 0.0524, 0.1473, 0.1715], ["O", 0.5893, 0.8766, 0.8684], ["O", 0.8997, 0.2011, 0.5492], ["Si", 0.7662, 0.783, 0.6147], ["O", 0.5612, 0.2329, 0.4413], ["Ge", 0.7079, 0.4939, 0.035], ["Si", 0.4609, 0.3212, 0.7349], ["O", 0.7887, 0.8012, 0.9483], ["O", 0.7661, 0.0083, 0.8782], ["O", 0.4051, 0.9275, 0.2982], ["O", 0.1777, 0.2726, 0.8417], ["O", 0.7614, 0.8379, 0.7365], ["O", 0.0332, 0.9561, 0.2324], ["O", 0.5412, 0.6048, 0.5844], ["O", 0.583, 0.3735, 0.7577], ["Si", 0.0337, 0.5851, 0.8314], ["Ge", 0.3102, 0.6224, 0.1266], ["O", 0.2491, 0.3813, 0.0166], ["O", 0.912, 0.5137, 0.508], ["O", 0.6489, 0.7985, 0.5472], ["O", 0.8143, 0.4909, 0.1371], ["O", 0.2238, 0.9714, 0.0967], ["Si", 0.7454, 0.1641, 0.1425], ["O", 0.9939, 0.8772, 0.9371], ["Ge", 0.9693, 0.8188, 0.4504], ["O", 0.8011, 0.4343, 0.6801], ["Si", 0.6333, 0.6687, 0.1783], ["O", 0.3195, 0.7005, 0.0024], ["O", 0.1676, 0.0212, 0.8666], ["Si", 0.8672, 0.5438, 0.6335], ["O", 0.2991, 0.1703, 0.9955], ["O", 0.9595, 0.6569, 0.9182], ["O", 0.4197, 0.9763, 0.7196], ["O", 0.746, 0.7063, 0.2389], ["O", 0.6662, 0.1453, 0.0355], ["Si", 0.5188, 0.4553, 0.1808], ["O", 0.4358, 0.7743, 0.6257], ["O", 0.7833, 0.6491, 0.6254], ["Ge", 0.9443, 0.2361, 0.4134], ["O", 0.7645, 0.2422, 0.8282], ["Si", 0.5484, 0.2287, 0.3072], ["O", 0.2721, 0.3757, 0.4621], ["O", 0.3972, 0.9649, 0.9514], ["O", 0.9499, 0.0661, 0.7722], ["O", 0.2102, 0.3562, 0.2527], ["O", 0.0669, 0.9248, 0.4647], ["Si", 0.9173, 0.771, 0.9799], ["Ge", 0.6924, 0.1326, 0.8925], ["Si", 0.533, 0.7343, 0.5346], ["Ge", 0.4203, 0.5875, 0.6635], ["O", 0.0474, 0.4529, 0.8643], ["Ge", 0.439, 0.7899, 0.2827], ["O", 0.5842, 0.5581, 0.2428], ["O", 0.6149, 0.0512, 0.5995], ["O", 0.2937, 0.5897, 0.5849], ["O", 0.7537, 0.4716, 0.8996], ["O", 0.0671, 0.8804, 0.706], ["O", 0.6572, 0.6314, 0.0489], ["O", 0.9027, 0.8179, 0.3225], ["Ge", 0.9859, 0.1586, 0.6621], ["O", 0.5934, 0.4104, 0.0739], ["O", 0.3909, 0.3151, 0.8513], ["Si", 0.95, 0.0654, 0.2238], ["O", 0.4014, 0.5081, 0.1369], ["O", 0.2435, 0.0745, 0.3128]]}, "structure_after_r2scan": {"lattice_angstrom": [[12.074, 0.35, -0.003], [0.35, 11.948, 0.383], [-0.003, 0.383, 11.638]], "sites_fractional": [["O", 0.8454, 0.8549, 0.5366], ["O", 0.5305, 0.7611, 0.1857], ["O", 0.29, 0.813, 0.7934], ["Ge", 0.4985, 0.0098, 0.7913], ["O", 0.6791, 0.1762, 0.2441], ["Si", 0.7171, 0.8854, 0.8393], ["Si", 0.2815, 0.2828, 0.9368], ["O", 0.933, 0.6056, 0.2987], ["O", 0.8552, 0.0547, 0.1586], ["O", 0.3966, 0.0658, 0.4757], ["O", 0.4434, 0.221, 0.6482], ["O", 0.5591, 0.1567, 0.8235], ["O", 0.0018, 0.3016, 0.7218], ["O", 0.9587, 0.5937, 0.7094], ["O", 0.1107, 0.4979, 0.3926], ["Si", 0.9999, 0.5746, 0.4181], ["Ge", 0.5013, 0.1214, 0.5557], ["Si", 0.335, 0.874, 0.6754], ["O", 0.9423, 0.1189, 0.3422], ["Si", 0.0976, 0.3696, 0.7747], ["O", 0.0277, 0.6921, 0.4724], ["Ge", 0.1091, 0.9542, 0.5927], ["Ge", 0.0437, 0.9683, 0.8368], ["Ge", 0.7231, 0.3846, 0.7879], ["O", 0.3945, 0.5951, 0.8208], ["O", 0.0872, 0.2779, 0.4385], ["O", 0.2419, 0.8966, 0.5765], ["O", 0.4781, 0.7087, 0.4201], ["Ge", 0.2806, 0.6819, 0.8622], ["O", 0.469, 0.1264, 0.2703], ["O", 0.8916, 0.3504, 0.3239], ["O", 0.3133, 0.7121, 0.2469], ["Ge", 0.2766, 0.4434, 0.5929], ["O", 0.8309, 0.2684, 0.1064], ["O", 0.1045, 0.0993, 0.609], ["O", 0.3993, 0.413, 0.6832], ["Si", 0.8707, 0.7187, 0.2379], ["O", 0.9186, 0.7438, 0.1116], ["Ge", 0.1737, 0.0313, 0.191], ["O", 0.1535, 0.4378, 0.666], ["O", 0.0256, 0.3905, 0.1122], ["Ge", 0.8961, 0.3735, 0.1732], ["O", 0.153, 0.6384, 0.8196], ["O", 0.1745, 0.561, 0.1434], ["O", 0.5219, 0.3383, 0.2777], ["Si", 0.1682, 0.3717, 0.3889], ["Si", 0.3837, 0.0462, 0.3397], ["Ge", 0.2824, 0.0308, 0.9626], ["Ge", 0.1634, 0.4167, 0.1326], ["O", 0.0677, 0.1395, 0.1513], ["O", 0.5839, 0.8957, 0.852], ["O", 0.8961, 0.2059, 0.5511], ["Si", 0.7529, 0.7823, 0.5995], ["O", 0.5821, 0.1887, 0.4484], ["Ge", 0.7013, 0.4992, 0.0322], ["Si", 0.4803, 0.2849, 0.7609], ["O", 0.7855, 0.8186, 0.9446], ["O", 0.7566, 0.014, 0.8302], ["O", 0.4114, 0.9167, 0.3145], ["O", 0.19, 0.2844, 0.8352], ["O", 0.7507, 0.8162, 0.7299], ["O", 0.0588, 0.9518, 0.238], ["O", 0.5453, 0.6088, 0.6193], ["O", 0.5825, 0.3702, 0.7605], ["Si", 0.0288, 0.5931, 0.8279], ["Ge", 0.3041, 0.6185, 0.1384], ["O", 0.2513, 0.3843, 0.0191], ["O", 0.9283, 0.5034, 0.5117], ["O", 0.6325, 0.8017, 0.5378], ["O", 0.8147, 0.4927, 0.1268], ["O", 0.2512, 0.9559, 0.0927], ["Si", 0.7612, 0.158, 0.1363], ["O", 0.992, 0.8837, 0.9484], ["Ge", 0.9554, 0.8231, 0.4461], ["O", 0.7972, 0.4415, 0.6749], ["Si", 0.6295, 0.6648, 0.1813], ["O", 0.3063, 0.6968, 0.0066], ["O", 0.173, 0.0174, 0.8669], ["Si", 0.8673, 0.5456, 0.6264], ["O", 0.2727, 0.167, 0.0134], ["O", 0.9565, 0.6678, 0.9138], ["O", 0.3771, 0.9919, 0.7095], ["O", 0.7387, 0.7061, 0.2392], ["O", 0.6876, 0.1342, 0.0255], ["Si", 0.5249, 0.4499, 0.1926], ["O", 0.4309, 0.7935, 0.6229], ["O", 0.7824, 0.6501, 0.59], ["Ge", 0.9522, 0.2395, 0.4147], ["O", 0.7766, 0.2481, 0.8238], ["Si", 0.5634, 0.2077, 0.3095], ["O", 0.278, 0.3678, 0.472], ["O", 0.4183, 0.014, 0.9229], ["O", 0.9573, 0.087, 0.7918], ["O", 0.2108, 0.3473, 0.2611], ["O", 0.0437, 0.928, 0.4666], ["Si", 0.9129, 0.7791, 0.9768], ["Ge", 0.6989, 0.1382, 0.877], ["Si", 0.5231, 0.7317, 0.5456], ["Ge", 0.4252, 0.5615, 0.6818], ["O", 0.0471, 0.4586, 0.8636], ["Ge", 0.4306, 0.7769, 0.2916], ["O", 0.5922, 0.548, 0.2488], ["O", 0.5753, 0.028, 0.6519], ["O", 0.3124, 0.5845, 0.5824], ["O", 0.7403, 0.4799, 0.8921], ["O", 0.0521, 0.8871, 0.7162], ["O", 0.6493, 0.6372, 0.047], ["O", 0.8933, 0.825, 0.3123], ["Ge", 0.9882, 0.1714, 0.6682], ["O", 0.5948, 0.4133, 0.0781], ["O", 0.3999, 0.2931, 0.8732], ["Si", 0.9737, 0.0645, 0.2217], ["O", 0.4023, 0.5045, 0.1579], ["O", 0.256, 0.0766, 0.2995]]}, "run_times": ["r²SCAN and HSE06 on the channel's crystal in our DFT code (4 atoms): 11 s on 16 vCPUs (Intel Xeon).", "melt, quench and vibrations of the glass with PET-MAD, 6 runs (114 atoms): 1,034 to 2,218 s each on 4 vCPUs (AMD EPYC, Intel Xeon).", "r²SCAN relaxation of the glass in our DFT code, 6 runs (114 atoms): 96 to 491 s each on 16 vCPUs (AMD EPYC).", "levels of the glass in our DFT code, once with HSE06 and twice with dielectric-dependent PBE0, 6 runs (114 atoms): 272 to 315 s each on 16 vCPUs (AMD EPYC).", "melt and quench of the insulator on the channel with PET-MAD, 10 runs (297 atoms): 631 to 1,706 s each on 16 vCPUs (AMD EPYC, Intel Xeon).", "r²SCAN relaxation of the stack in our DFT code, 10 runs (387 atoms): 325 to 728 s each on 16 vCPUs (AMD EPYC, Intel Xeon)."]}